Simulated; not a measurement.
{"material": "Pt(111) on CaO(001) (rock salt structure)", "family": "metal films on oxides and halides", "design": {"metal": "Pt(111)", "substrate": "CaO(001)"}, "interface": "Pt(111) on CaO(001) (rock salt structure)", "metal_structure": "fcc", "model": "A clean film on a clean face, at 0 K. It is strained to a common cell with at least six of its atoms to a layer, and never to a smaller one or a multiple of that, even where the two lattices match, so it usually meets the face at many different sites. The work of adhesion is the work to part them, or twice the metal's surface energy if that is less. The contact angle follows from it by the Young–Dupré equation.", "method": "r²SCAN+rVV10 with PAW at 450 eV, in the DFT code. The learned potential PET-MAD searched for the face's reconstruction and the film's placing, and DFT relaxed the lowest that it found, with the ceramic's lower half held and the film's outer layers rigid. There is no dipole correction. Each material's crystal and surface energy, and an insulator's band edges, were calculated once beforehand, and aren't among this design's timed runs.", "check_against_measurements": {"summary": "The work of adhesion was compared with published wetting, mostly read at second hand (Harding 1970, Ogino 1973, Li 1992, Gladkikh 2015, and others). Nearly all is of liquid drops, whose works were divided by 0.78, the median ratio of the liquids' measured tensions to the calculated surface energies. On 46 pairs, changes were 0.73 J/m² off, against 0.84 for predicting none, but changes of substrate alone were no better than predicting none, and Fe, Co and Ni on silica came out about 1 J/m² too low. So the least change is supported only for a change of metal. A single contact angle, fitted to all pairs, does better, at 0.60. Pairs that reacted in the laboratory were left out, though some are allowed here, such as Ti on MgO. The angle was not scored, and the height and the barrier are unchecked. Three pairs that were found later, on Y₂O₃ and BaTiO₃, were missed by 0.4 to 0.6 J/m², and leave those figures nearly as they are. Only 16 of the listed crystals were compared, so the rest are unchecked, as are films of Sb, Bi and compounds.", "properties": {"work of adhesion": {"bar": "missed, with an error in a change of 0.73 J/m² where at most 0.45 was allowed, and 73% of signs right where 80% were needed", "least_change_taken_as_resolved": "0.8 J/m²"}}, "failed": {"a work of adhesion's change between two substrates": "an error in a change of 0.68 J/m², against a bar of 0.45 and 0.60 for predicting no change"}}, "work_of_adhesion_J_per_m2": 1.19, "work_to_part_J_per_m2": 1.19, "work_to_part_before_sides_relax_J_per_m2": 1.43, "work_to_part_by_PET_MAD_J_per_m2": 0.76, "given_back_as_sides_relax_J_per_m2": {"film": 0.18, "ceramic": 0.06}, "contact_angle_degrees": 116, "metal_surface_energy_J_per_m2": 2.1, "ceramic_surface_energy_mean_of_both_faces_J_per_m2": 0.93, "first_layer_above_highest_ceramic_atom_angstrom": 2.52, "first_layer_to_nearest_ceramic_atom": {"Pt–Ca": {"least_angstrom": 2.84, "mean_angstrom": 3.01, "film_atoms": 14, "film_atoms_near_the_least": 12, "near_means_within_angstrom": 0.35}, "Pt–O": {"least_angstrom": 2.23, "mean_angstrom": 3.03, "film_atoms": 14, "film_atoms_near_the_least": 4, "near_means_within_angstrom": 0.35}}, "in_the_top_angstrom_of_a_cell_of_the_bare_face": "1 Ca and 1 O", "area_angstrom2": 91.4, "film_principal_strains": [-0.0059, -0.0161], "angle_as_laid_between_film_shortest_in_plane_bond_and_face_shortest_repeat_degrees": 15.3, "k_mesh": [5, 2, 1], "electron_barrier_with_HSE06_edges_eV": 3.35, "ceramic_HSE06_gap_on_its_mesh_eV": 5.31, "barrier_range_over_the_middle_atoms_eV": 0.66, "barrier_definition": "The bulk's HSE06 conduction edge, lined up on the electrostatic potential at the slab's middle atoms, less the slab's r²SCAN+rVV10 Fermi level. The range is the span of those atoms' line-ups. That span is between single sites of a thin, relaxed slab, and isn't the mean's error. In 173 test designs the innermost atoms alone moved the mean by at most about 0.25 eV.", "bulk_HSE06_and_r2SCAN_edges_seconds_on_16_CPUs": 8, "structure_relaxed_by_PET_MAD": {"cell_angstrom": [[3.38, 3.38, 0.0], [-13.519, 13.519, 0.0], [0.0, 0.0, 28.001]], "elements": ["Ca", "Ca", "Ca", "Ca", "Ca", "Ca", "Ca", "Ca", "O", "O", "O", "O", "O", "O", "O", "O", "Ca", "Ca", "Ca", "Ca", "Ca", "Ca", "Ca", "Ca", "O", "O", "O", "O", "O", "O", "O", "O", "Ca", "Ca", "Ca", "Ca", "Ca", "Ca", "Ca", "Ca", "O", "O", "O", "O", "O", "O", "O", "O", "Ca", "Ca", "Ca", "Ca", "Ca", "Ca", "Ca", "Ca", "O", "O", "O", "O", "O", "O", "O", "O", "Pt", "Pt", "Pt", "Pt", "Pt", "Pt", "Pt", "Pt", "Pt", "Pt", "Pt", "Pt", "Pt", "Pt", "Pt", "Pt", "Pt", "Pt", "Pt", "Pt", "Pt", "Pt", "Pt", "Pt", "Pt", "Pt", "Pt", "Pt", "Pt", "Pt", "Pt", "Pt", "Pt", "Pt", "Pt", "Pt", "Pt", "Pt", "Pt", "Pt", "Pt", "Pt", "Pt", "Pt", "Pt", "Pt", "Pt", "Pt", "Pt", "Pt", "Pt", "Pt", "Pt", "Pt", "Pt", "Pt"], "positions_angstrom": [[-8.45, 11.829, 5.5], [-8.45, 15.208, 5.5], [-5.07, 8.449, 5.5], [-5.07, 11.829, 5.5], [-1.69, 5.069, 5.5], [-1.69, 8.449, 5.5], [-11.829, 15.208, 5.5], [1.69, 5.069, 5.5], [-10.139, 13.518, 5.522], [-10.139, 16.898, 5.522], [-6.76, 10.139, 5.522], [-6.76, 13.518, 5.522], [-3.38, 6.759, 5.522], [-3.38, 10.139, 5.522], [0.0, 3.379, 5.522], [-0.0, 6.759, 5.522], [-10.139, 10.139, 7.859], [-10.139, 13.519, 7.859], [-6.76, 6.76, 7.859], [-6.76, 10.139, 7.859], [-3.38, 3.38, 7.859], [-3.38, 6.76, 7.859], [0.0, 0.0, 7.859], [-0.0, 3.38, 7.859], [-8.45, 11.829, 7.859], [-11.829, 11.829, 7.859], [-5.07, 8.45, 7.859], [-8.45, 8.45, 7.859], [-1.69, 5.07, 7.859], [-5.07, 5.07, 7.859], [1.69, 1.69, 7.859], [-1.69, 1.69, 7.859], [-8.44, 11.826, 10.259], [-11.823, 11.83, 10.269], [-5.063, 8.45, 10.259], [-8.439, 8.446, 10.286], [-1.692, 5.08, 10.288], [-5.068, 5.076, 10.261], [1.691, 1.695, 10.271], [-1.691, 1.698, 10.257], [-10.107, 13.495, 10.268], [3.356, 3.412, 10.267], [-6.789, 10.179, 10.279], [-6.759, 13.528, 10.292], [-3.373, 6.763, 10.237], [-3.375, 10.145, 10.237], [0.009, 3.38, 10.292], [0.04, 6.73, 10.281], [-10.128, 10.142, 12.744], [-10.178, 13.57, 12.718], [-6.736, 6.752, 12.69], [-6.687, 10.081, 12.758], [-3.437, 3.453, 12.765], [-3.388, 6.784, 12.689], [-13.466, 13.478, 12.718], [0.005, 3.389, 12.749], [-8.457, 11.854, 12.956], [-11.804, 11.819, 12.526], [-5.048, 8.447, 12.54], [-8.454, 8.474, 12.552], [-1.666, 5.067, 12.555], [-5.072, 5.092, 12.545], [-11.838, 15.233, 12.53], [-1.66, 1.676, 12.97], [-3.221, 13.388, 15.708], [-3.958, 10.736, 15.651], [-5.135, 15.311, 15.102], [-5.863, 12.651, 15.579], [-7.081, 17.262, 15.68], [-7.82, 14.611, 15.545], [-9.004, 19.176, 15.536], [-9.734, 16.535, 15.676], [-10.966, 21.135, 15.591], [-11.691, 18.489, 15.115], [-12.882, 23.038, 15.643], [-13.61, 20.397, 15.712], [-14.83, 24.974, 15.538], [-15.544, 22.308, 15.527], [-5.465, 11.169, 17.979], [-2.799, 11.874, 17.968], [-7.422, 13.056, 17.821], [-4.769, 13.82, 17.911], [-9.306, 15.009, 17.971], [-6.655, 15.704, 17.883], [-11.28, 16.945, 17.885], [-8.596, 17.676, 17.971], [-13.161, 18.837, 17.909], [-10.546, 19.56, 17.821], [-15.112, 20.804, 17.968], [-12.435, 21.52, 17.98], [-17.046, 22.721, 17.908], [-14.403, 23.454, 17.907], [-4.306, 12.284, 20.234], [-5.031, 9.629, 20.234], [-6.238, 14.216, 20.234], [-6.962, 11.56, 20.234], [-8.169, 16.147, 20.234], [-8.893, 13.492, 20.234], [-10.1, 18.078, 20.234], [-10.824, 15.423, 20.234], [-12.032, 20.01, 20.234], [-12.756, 17.354, 20.234], [-13.963, 21.941, 20.234], [-14.687, 19.286, 20.234], [-15.894, 23.872, 20.234], [-16.618, 21.217, 20.234], [-3.18, 13.411, 22.501], [-3.904, 10.756, 22.501], [-5.111, 15.342, 22.501], [-5.835, 12.687, 22.501], [-7.042, 17.274, 22.501], [-7.767, 14.618, 22.501], [-8.974, 19.205, 22.501], [-9.698, 16.549, 22.501], [-10.905, 21.136, 22.501], [-11.629, 18.481, 22.501], [-12.836, 23.068, 22.501], [-13.56, 20.412, 22.501], [-14.768, 24.999, 22.501], [-15.492, 22.343, 22.501]]}, "structure_relaxed_by_DFT": {"cell_angstrom": [[3.38, 3.38, 0.0], [-13.519, 13.519, 0.0], [0.0, 0.0, 28.001]], "elements": ["Ca", "Ca", "Ca", "Ca", "Ca", "Ca", "Ca", "Ca", "O", "O", "O", "O", "O", "O", "O", "O", "Ca", "Ca", "Ca", "Ca", "Ca", "Ca", "Ca", "Ca", "O", "O", "O", "O", "O", "O", "O", "O", "Ca", "Ca", "Ca", "Ca", "Ca", "Ca", "Ca", "Ca", "O", "O", "O", "O", "O", "O", "O", "O", "Ca", "Ca", "Ca", "Ca", "Ca", "Ca", "Ca", "Ca", "O", "O", "O", "O", "O", "O", "O", "O", "Pt", "Pt", "Pt", "Pt", "Pt", "Pt", "Pt", "Pt", "Pt", "Pt", "Pt", "Pt", "Pt", "Pt", "Pt", "Pt", "Pt", "Pt", "Pt", "Pt", "Pt", "Pt", "Pt", "Pt", "Pt", "Pt", "Pt", "Pt", "Pt", "Pt", "Pt", "Pt", "Pt", "Pt", "Pt", "Pt", "Pt", "Pt", "Pt", "Pt", "Pt", "Pt", "Pt", "Pt", "Pt", "Pt", "Pt", "Pt", "Pt", "Pt", "Pt", "Pt", "Pt", "Pt", "Pt", "Pt"], "positions_angstrom": [[-8.45, 11.829, 5.5], [-8.45, 15.208, 5.5], [-5.07, 8.449, 5.5], [-5.07, 11.829, 5.5], [-1.69, 5.069, 5.5], [-1.69, 8.449, 5.5], [-11.829, 15.208, 5.5], [1.69, 5.069, 5.5], [-10.139, 13.518, 5.522], [-10.139, 16.898, 5.522], [-6.76, 10.139, 5.522], [-6.76, 13.518, 5.522], [-3.38, 6.759, 5.522], [-3.38, 10.139, 5.522], [0.0, 3.379, 5.522], [0.0, 6.759, 5.522], [-10.139, 10.139, 7.859], [-10.139, 13.519, 7.859], [-6.76, 6.76, 7.859], [-6.76, 10.139, 7.859], [-3.38, 3.38, 7.859], [-3.38, 6.76, 7.859], [0.0, 0.0, 7.859], [0.0, 3.38, 7.859], [-8.45, 11.829, 7.859], [-11.829, 11.829, 7.859], [-5.07, 8.45, 7.859], [-8.45, 8.45, 7.859], [-1.69, 5.07, 7.859], [-5.07, 5.07, 7.859], [1.69, 1.69, 7.859], [-1.69, 1.69, 7.859], [-8.447, 11.83, 10.248], [-11.827, 11.829, 10.236], [-5.066, 8.447, 10.251], [-8.446, 8.448, 10.232], [-1.692, 5.073, 10.232], [-5.072, 5.073, 10.254], [1.69, 1.692, 10.24], [-1.69, 1.692, 10.25], [-10.124, 13.505, 10.269], [3.365, 3.397, 10.269], [-6.771, 10.152, 10.272], [-6.761, 13.523, 10.27], [-3.387, 6.768, 10.266], [-3.37, 10.131, 10.265], [0.006, 3.377, 10.272], [0.011, 6.75, 10.274], [-10.131, 10.135, 12.641], [-10.168, 13.546, 12.657], [-6.775, 6.773, 12.652], [-6.739, 10.116, 12.661], [-3.402, 3.398, 12.666], [-3.368, 6.747, 12.652], [-13.489, 13.488, 12.654], [-0.007, 3.39, 12.643], [-8.457, 11.843, 12.79], [-11.802, 11.807, 12.522], [-5.043, 8.427, 12.618], [-8.463, 8.466, 12.49], [-1.677, 5.06, 12.487], [-5.092, 5.095, 12.641], [-11.853, 15.238, 12.539], [-1.671, 1.677, 12.789], [-3.177, 13.427, 15.503], [-3.914, 10.779, 15.441], [-5.104, 15.343, 15.02], [-5.812, 12.675, 15.345], [-7.04, 17.294, 15.488], [-7.801, 14.658, 15.26], [-8.95, 19.184, 15.23], [-9.692, 16.566, 15.48], [-10.93, 21.177, 15.363], [-11.649, 18.51, 15.02], [-12.829, 23.072, 15.431], [-13.561, 20.432, 15.507], [-14.806, 25.026, 15.154], [-15.484, 22.324, 15.131], [-5.445, 11.171, 17.735], [-2.778, 11.869, 17.703], [-7.439, 13.047, 17.524], [-4.764, 13.817, 17.661], [-9.298, 15.019, 17.726], [-6.662, 15.688, 17.626], [-11.305, 16.944, 17.61], [-8.592, 17.692, 17.722], [-13.17, 18.848, 17.67], [-10.558, 19.543, 17.519], [-15.122, 20.83, 17.698], [-12.437, 21.544, 17.737], [-17.051, 22.684, 17.581], [-14.443, 23.452, 17.575], [-4.335, 12.272, 19.946], [-5.06, 9.617, 19.946], [-6.267, 14.204, 19.946], [-6.991, 11.548, 19.946], [-8.198, 16.135, 19.946], [-8.922, 13.48, 19.946], [-10.129, 18.066, 19.946], [-10.853, 15.411, 19.946], [-12.06, 19.998, 19.946], [-12.785, 17.342, 19.946], [-13.992, 21.929, 19.946], [-14.716, 19.274, 19.946], [-15.923, 23.86, 19.946], [-16.647, 21.205, 19.946], [-3.209, 13.399, 22.212], [-3.933, 10.744, 22.212], [-5.14, 15.33, 22.212], [-5.864, 12.675, 22.212], [-7.071, 17.262, 22.212], [-7.796, 14.606, 22.212], [-9.003, 19.193, 22.212], [-9.727, 16.537, 22.212], [-10.934, 21.124, 22.212], [-11.658, 18.469, 22.212], [-12.865, 23.056, 22.212], [-13.589, 20.4, 22.212], [-14.796, 24.987, 22.212], [-15.521, 22.331, 22.212]]}, "run_times": ["search of a film's placings with PET-MAD (120 atoms): 69 s on 16 vCPUs (AMD EPYC).", "r²SCAN+rVV10 relaxation of a slab, 5 runs (56 to 120 atoms): 96 to 624 s each on 16 vCPUs (AMD EPYC, Intel Xeon).", "r²SCAN+rVV10 levels of a slab (120 atoms): 120 s on 16 vCPUs (AMD EPYC)."]}